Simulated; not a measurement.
{"formula": "ZnCr5S8", "space_group": "I-4m2", "property": "electronic permittivity and Born charges", "method": {"name": "HSE06 perturbation theory, with the ions held, on the structure from r²SCAN, in its magnetic order", "program": "dft", "known_error": "In our tests of HSE06 on 15 magnetic insulators, beside four in which it gave no value or didn't finish, the electronic permittivity was typically 6% from the measured one, and no crystal's mean error was much over 10%, except in two compounds of Eu, whose values were 20 and 51% too high."}, "notes": ["The indices and the reflectance, at normal incidence, hold well below the gap and above the vibrations, and the polarisability is by Clausius and Mossotti's relation. A single permittivity is a mean over directions, and the single index and the reflectance follow from the mean electronic permittivity. The principal indices are listed lowest first, and the birefringence is their spread.", "Tensors have x along a and y in the plane of a and b, and a Born tensor is that of the atom at its site's listed position, with a row for each direction of the field. An element's sites are numbered in the structure's order.", "The structure's stability wasn't tested in HSE06.", "The remaining notes are on the crystal's structure and ground state.", "r²SCAN can choose the wrong magnetic order, or give one to a crystal that really has none."], "caution": "Some of these results are doubtful; see the notes after them.", "structure": {"cell": {"a": 7.228, "c": 9.652}, "sites": [["Zn", "2a", 0, 0, 0], ["Cr", "2c", 0, 0.5, 0.25], ["Cr", "8i", 0.2506, 0, 0.3755], ["S", "8i", 0.2195, 0, 0.6263], ["S", "8i", 0.2746, 0, 0.1282]], "relaxed_in": "r²SCAN", "starting_structure": "a calculated one from the Alexandria database"}, "values": {"electronic_permittivity": 8.19, "refractive_index": 2.86, "principal_refractive_indices": [2.857, 2.864, 2.864], "birefringence": 0.006, "reflectance_below_the_gap": 0.232, "electronic_polarisability_Å3_per_formula_unit": 42.5, "electronic_permittivity_tensor": [[8.2, 0, 0], [0, 8.2, 0], [0, 0, 8.16]], "born_charges_e": [{"site": "Zn", "mean": 2.29, "tensor": [[2.27, 0, 0], [0, 2.27, 0], [0, 0, 2.34]]}, {"site": "Cr1", "mean": 1.97, "tensor": [[1.66, 0, 0], [0, 1.66, 0], [0, 0, 2.6]]}, {"site": "Cr2", "mean": 2.24, "tensor": [[2.86, 0, -0.57], [0, 1.54, 0], [-0.84, 0, 2.33]]}, {"site": "S1", "mean": -1.53, "tensor": [[-1.5, 0, -0.19], [0, -1.21, 0], [0.02, 0, -1.87]]}, {"site": "S2", "mean": -1.78, "tensor": [[-1.88, 0, -0.1], [0, -1.76, 0], [-0.12, 0, -1.69]]}]}, "ground_state": {"method": "r²SCAN", "program": "dft", "energy_above_hull_meV_per_atom": 19, "magnetic_order": "ferromagnetic"}, "notes_on_the_results": {"notes": ["Where the gap without exact exchange is narrow or closed, as it is here, HSE06's electronic permittivity can be far off.", "The remaining notes are on the crystal's structure and ground state.", "The crystal's relaxation began in space group F-43m with 14 atoms in the primitive cell, and didn't keep that symmetry.", "The gap depends on the magnetic order: on the k-points of the final runs in r²SCAN, an order with opposed spins at +6.9 meV per Cr has a gap about 0.5 eV wider than the given order's.", "Calculated moments can open a gap as narrow as this crystal's in one that is really a metal, as r²SCAN's do in TaSe₂, though a real gap may also be wider."]}, "run_times": {"this_property": ["HSE06 single point (14 atoms, 3×3×3 k-mesh, spin-polarised): 38 s on 16 vCPUs (AMD EPYC).", "HSE06 DFPT permittivity and Born charges with their ground state (14 atoms, 3×3×3 k-mesh, further k-points of its own for the field's response, spin-polarised): 6.3 min on 32 vCPUs (AMD EPYC).", "Together these used 3.5 vCPU-hours."]}}